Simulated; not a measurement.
{"formula": "KMg4Mn6O15", "space_group": "Im-3m", "property": "orbital make-up of the electronic states", "method": {"name": "r²SCAN+U (U = 1.7 eV on Mn), with Löwdin's projections of the states", "program": "our DFT code", "known_error": "In our tests on eleven compounds of Cr to Ni, VASP's U, which acts on other orbitals than our DFT code's, gave the d states 1 to 9 points more of the valence edge, in one made the lowest empty state another band's, and moved the d states' centre up by up to 0.4 eV and the anion's p down by up to 0.6 in the five where those were compared, while another choice of orbitals often changes a share by 10 to 60% of itself."}, "notes": ["Our DFT code projects the states on free atoms' orbitals, made orthogonal by Löwdin's method, and our own script averages over energy, so counts and shares are approximate.", "A shell's centre is the mean energy of the middle 80% of its filled states, over all its element's atoms, and its marks are the means around their 10% and 90% points. Its count includes its share of the bonds, so a formally empty shell has one too.", "What a shell has below the lowest energy that is counted, as in the 2s bands of N, O and F, is left out, so its count can be short.", "Energies are from the Fermi level, and states are counted down to −12 eV, or −17 for K 3p. A shell may have gaps between its marks, so its centre is a mean and needn't be a level. Weight in a distant band can pull a mark far out, and the centre too.", "The U lowers the filled states of the shell that it acts on and raises the empty ones, so these figures depend on its size.", "Densities of states are of both spins, and are converged to about 5%, except beside narrow peaks and in dips. Those at the Fermi level are averaged over about 0.1 eV, so beside a steep edge they take in its tail.", "The empty d shell of K isn't projected on, though those of Ca, Sr and Ba are. So the other atoms' figures take in part of that weight, and can read up to about a fifth higher than they would beside one of those three.", "The rest of the states lies in shells that aren't named, such as most elements' outer s, or in no orbital, as between the atoms. Most metals' empty p shells aren't projected on, so their neighbours' counts and shares take in part of that weight.", "The remaining notes are on the crystal's structure and ground state.", "r²SCAN+U can choose the wrong magnetic order, or give one to a crystal that really has none."], "caution": "The crystal's structure or ground state is in some doubt; see the notes after the results.", "values": {"filled_shells": {"K 3p": {"electrons_per_atom": 6.0, "centre_eV": -13.5, "lower_mark_eV": -13.5, "upper_mark_eV": -13.5}, "Mn 3d": {"electrons_per_atom": 4.9, "centre_eV": -4.82, "lower_mark_eV": -6.9, "upper_mark_eV": -2.2}, "O 2p": {"electrons_per_atom": 5.1, "centre_eV": -4.18, "lower_mark_eV": -6.4, "upper_mark_eV": -2.3}}, "states_at_the_fermi_level_per_eV_per_atom": 0.045, "mean_states_per_eV_per_atom_in_ranges_from_the_fermi_level": {"−1.5 to 0 eV": 0.057, "−0.3 to 0 eV": 0.056, "0 to 0.3 eV": 0.068, "0 to 1.5 eV": 0.13}, "shares_at_the_fermi_level_percent": {"Mn 3d": 48, "O 2p": 46, "the rest": 5}, "states_at_the_fermi_level_per_eV_per_atom_of_its_element": {"Mn 3d": 0.094, "O 2p": 0.036}}, "structure": {"cell": {"a": 8.274}, "sites": [["K", "2a", 0, 0, 0], ["Mg", "8c", 0.25, 0.25, 0.25], ["Mn", "12d", 0.25, 0, 0.5], ["O", "6b", 0, 0.5, 0.5], ["O", "24h", 0, 0.2691, 0.2691]], "relaxed_in": "r²SCAN+U (U = 1.7 eV on Mn)", "starting_structure": "a calculated one from the Materials Cloud three-dimensional crystals database, as copied in the data set Massive Atomic Diversity"}, "ground_state": {"method": "r²SCAN+U", "program": "our DFT code", "energy_above_hull_meV_per_atom": 0, "magnetic_order": "ferromagnetic"}, "notes_on_the_results": {"notes": ["Within 1.5 eV of the Fermi level the density of states, per eV and atom and averaged over about 0.1 eV, is highest (0.35) at the upper end of that range. Within 1.5 eV of the Fermi level it is lowest (0.044) at −0.05 eV.", "The remaining notes are on the crystal's structure and ground state.", "The electrons with a U may settle in several states, and this is the lowest that a search found in this cell.", "The crystal comes out as a metal with its U, which suits insulators: a U favours moments, and an order of charges or orbitals that would open a gap can be missed."]}, "run_times": {"this_property": ["Our DFT code, r²SCAN+U single point with density of states (26 atoms, 5×5×5 k-mesh, 11×11×11 k-mesh for the density of states, spin-polarised): 40 s on 16 vCPUs (AMD EPYC)."]}}